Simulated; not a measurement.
{"formula": "Ag2(NO3)Cl", "space_group": "Pnma", "property": "electronic permittivity and Born charges", "method": {"name": "HSE06 perturbation theory, with the ions held, on the structure from r²SCAN", "program": "dft", "known_error": "In our tests of HSE06 on 19 crystals without moments, the electronic permittivity was typically 2% from the measured one, and at worst 35% too low."}, "notes": ["The indices and the reflectance, at normal incidence, hold well below the gap and above the vibrations, and the polarisability is by Clausius and Mossotti's relation. A single permittivity is a mean over directions, and the single index and the reflectance follow from the mean electronic permittivity. The principal indices are listed lowest first, and the birefringence is their spread.", "Tensors have x along a and y in the plane of a and b, and a Born tensor is that of the atom at its site's listed position, with a row for each direction of the field. An element's sites are numbered in the structure's order.", "The remaining notes are on the crystal's structure and ground state.", "r²SCAN puts Cu's and Ag's filled d levels too high, so such a compound's gap is typically 0.8 to 1.5 eV too narrow, and can close."], "caution": "Some of these results are doubtful; see the notes after them.", "structure": {"cell": {"a": 6.508, "b": 5.068, "c": 12.649}, "sites": [["Ag", "4c", 0.1423, 0.25, 0.2495], ["Ag", "4c", 0.2429, 0.25, 0.969], ["N", "4c", 0.1476, 0.25, 0.6478], ["Cl", "4c", 0.3932, 0.25, 0.4113], ["O", "4c", 0.2968, 0.25, 0.7101], ["O", "8d", 0.0709, 0.036, 0.6165]], "relaxed_in": "r²SCAN", "starting_structure": "a measured one from the Crystallography Open Database"}, "values": {"electronic_permittivity": 3.43, "refractive_index": 1.85, "principal_refractive_indices": [1.802, 1.826, 1.93], "birefringence": 0.127, "reflectance_below_the_gap": 0.089, "electronic_polarisability_Å3_per_formula_unit": 11.2, "electronic_permittivity_tensor": [[3.33, 0, 0], [0, 3.72, 0], [0, 0, 3.25]], "born_charges_e": [{"site": "Ag1", "mean": 1.32, "tensor": [[1.23, 0, 0.08], [0, 1.41, 0], [0.16, 0, 1.34]]}, {"site": "Ag2", "mean": 1.39, "tensor": [[1.43, 0, -0.04], [0, 1.5, 0], [-0.22, 0, 1.23]]}, {"site": "N", "mean": 2.16, "tensor": [[1.77, 0, 1.45], [0, 3.51, 0], [1.45, 0, 1.2]]}, {"site": "Cl", "mean": -1.11, "tensor": [[-1.0, 0, -0.04], [0, -1.18, 0], [-0.19, 0, -1.15]]}, {"site": "O1", "mean": -1.18, "tensor": [[-1.36, 0, -0.9], [0, -1.09, 0], [-0.77, 0, -1.09]]}, {"site": "O2", "mean": -1.29, "tensor": [[-1.03, -0.34, -0.26], [-0.58, -2.07, -0.38], [-0.36, -0.32, -0.76]]}]}, "ground_state": {"method": "r²SCAN", "program": "dft", "energy_above_hull_meV_per_atom": 1, "magnetic_order": "none"}, "notes_on_the_results": {"notes": ["The structure's stability wasn't tested in HSE06. In r²SCAN a vibration at Γ is imaginary, at 66i cm⁻¹."]}, "run_times": {"this_property": ["HSE06 single point (28 atoms, 12 k-points): 41 s on 16 vCPUs (Intel Xeon).", "HSE06 DFPT permittivity and Born charges with their ground state (28 atoms, 12 k-points, further k-points of its own for the field's response): 95 s on 32 vCPUs (Intel Xeon).", "Together these used 62 vCPU-minutes."]}}